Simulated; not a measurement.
{"material": "amorphous Al₆₁Hf₃₉ oxide", "nominal_atomic_percent": {"Al": 22.63, "Hf": 14.47, "O": 62.89}, "how_its_cells_were_made": "The learned potential PET-MAD-S 1.6 cooled 6 melts of about 97 atoms (starting temperature 3900 to 4400 K) at 85 to 97 K/ps, with its pressure corrected to DFT's, to 45% of their starting temperature, and then to 300 K in a few ps. VASP, in r²SCAN+rVV10 without spin, then relaxed each glass's atoms and volume at 0 K. Springs kept the hot anions from pairing. So fast a quench leaves more disorder than a real glass has, and the composition may really crystallise or unmix.", "cell": "Number 2 of 6. One cell's values scatter about the glass's.", "atoms_in_the_cell": {"Al": 22, "Hf": 14, "O": 61}, "structure": {"method": "A learned potential's quench, last relaxed in r²SCAN+rVV10 by our DFT code.", "cubic_cell_side_angstrom": 10.392, "positions_angstrom": {"Al": [[1.08, 1.98, 1.39], [1.17, 0.98, 4.57], [0.21, 6.12, 4.87], [9.71, 4.48, 7.32], [3.6, 3.79, 8.27], [3.15, 6.73, 4.69], [5.12, 1.79, 4.33], [1.34, 3.21, 6.09], [3.82, 8.12, 1.88], [8.89, 9.11, 2.12], [1.04, 2.08, 9.07], [7.24, 5.15, 5.6], [0.78, 5.11, 1.85], [1.2, 9.58, 2.49], [3.55, 0.73, 9.7], [0.53, 8.76, 5.01], [3.6, 1.04, 6.93], [8.67, 2.37, 0.87], [4.14, 4.41, 5.27], [3.95, 9.39, 4.7], [2.42, 8.82, 7.52], [9.51, 7.8, 7.3]], "Hf": [[2.82, 6.29, 9.79], [6.34, 10.29, 9.33], [3.44, 4.19, 2.24], [9.31, 6.62, 9.94], [6.63, 2.58, 7.06], [6.43, 7.53, 0.58], [6.33, 0.17, 2.22], [9.17, 0.44, 7.03], [6.14, 4.41, 10.07], [7.31, 8.18, 5.1], [8.67, 2.31, 3.92], [5.22, 7.06, 7.47], [0.67, 9.32, 9.77], [8.24, 5.42, 2.62]], "O": [[4.72, 5.5, 8.71], [5.47, 8.63, 5.64], [2.34, 5.83, 1.46], [2.13, 1.37, 0.17], [8.26, 9.1, 6.76], [6.55, 5.5, 1.51], [5.08, 1.61, 6.06], [0.97, 0.97, 2.77], [4.31, 6.18, 5.86], [2.52, 9.73, 9.04], [1.57, 3.51, 2.07], [8.44, 7.4, 1.45], [8.42, 1.0, 2.03], [2.42, 9.01, 1.39], [2.86, 2.01, 8.36], [9.87, 5.19, 0.72], [8.83, 3.48, 2.22], [10.25, 8.7, 3.3], [10.27, 2.35, 0.14], [4.14, 3.12, 3.84], [3.21, 7.39, 8.03], [3.77, 7.93, 3.65], [4.56, 3.82, 0.72], [4.68, 0.23, 3.65], [9.68, 6.1, 8.0], [1.02, 7.29, 9.88], [7.59, 9.32, 3.42], [7.37, 9.55, 0.61], [6.63, 1.85, 3.49], [8.22, 4.22, 4.42], [9.3, 8.49, 9.03], [3.32, 9.73, 6.36], [0.21, 2.53, 4.73], [0.71, 8.67, 7.08], [2.25, 1.64, 5.81], [8.1, 1.68, 5.82], [2.01, 9.72, 4.23], [5.84, 4.06, 5.7], [3.01, 3.94, 6.56], [0.4, 4.79, 5.95], [10.22, 0.03, 5.34], [1.55, 7.23, 5.06], [7.0, 6.61, 6.63], [8.01, 4.13, 7.08], [5.08, 0.6, 0.43], [7.24, 6.41, 4.13], [7.36, 6.11, 9.63], [5.95, 8.33, 9.04], [10.27, 9.69, 1.09], [0.33, 3.05, 7.69], [7.39, 2.93, 10.26], [4.73, 0.42, 8.32], [0.16, 0.58, 8.54], [3.06, 5.2, 3.97], [5.32, 3.17, 8.47], [10.28, 5.72, 3.22], [5.47, 8.7, 1.95], [4.38, 7.01, 0.58], [7.54, 1.05, 8.21], [2.33, 4.47, 9.29], [9.49, 7.37, 5.5]]}}, "density": {"method": "The volume that VASP's r²SCAN+rVV10 gave after the learned potential's quench.", "known_error": "It was 4% from the measured density (root mean square) in 45 oxide glasses and dense films.", "g_per_cm3": 6.02}, "thermal_conductivity": {"method": "Calculated by the harmonic theory of Allen and Feldman, in r²SCAN+rVV10 without spin, by our plane-wave PAW DFT code. That relaxed the cell's atoms again at its volume, to 0.003 eV/Å, and found its force constants by perturbation theory, at 500 eV and Γ. They were interpolated to 4×4×4 wavevectors, with the long-ranged forces of the Born charges. A mode's diffusivity sums its couplings to the others by the heat flux, and we gave that sum's delta function a Gaussian's standard deviation of 1.4 meV, which is four spacings of the lower half of the modes. The modes have Bose–Einstein statistics, and the structure is frozen at every temperature. Anharmonicity, the long free paths of sound waves, any electrons' heat and a film's interfaces are left out.", "known_error": "It usually reads low, and it failed its check on films. For about 55 bulk oxide glasses at room temperature, it gave a median 0.8 of the measured value, and 0.65 to 1.1 for eight in ten. About a quarter of those were measured as diffusivities, which we multiplied by our own heat capacities. For 19 oxide and nitride films the median was 0.8 too, but that range was 0.5 to 1.6, and it predicted the changes between one laboratory's films no better than assuming none. In–Zn and In–Ga–Zn oxides read 0.45 to 0.75, and no oxide of Hf or Zr could be checked. Other temperatures are nearly unchecked, and the cold values can be much lower still, as Si₃N₄'s was at 100 K.", "cautions": ["Some of these results are doubtful; see the notes after them."], "at_300_k_w_per_m_k": 0.986, "along_x_y_and_z_at_300_k_w_per_m_k": [0.95, 1.04, 0.964], "by_temperature_w_per_m_k": {"100 K": 0.397, "150 K": 0.602, "200 K": 0.768, "250 K": 0.893, "300 K": 0.986, "400 K": 1.11, "500 K": 1.18, "600 K": 1.22}, "notes_on_the_results": {"cautions": ["In this cell, some interpolated modes away from Γ are imaginary, and are left out."]}}, "dielectric_response": {"method": "Perturbation theory in r²SCAN+rVV10 by our DFT code, on a shifted 2×2×2 mesh, with the ions' part from the harmonic modes at Γ. One soft mode can dominate that part in a cell.", "known_error": "These weren't themselves checked against measurements. In 356 oxide cells both constants were a median 2% above those of a method in VASP, whose static constant erred by about 25% against measured oxides. That one was 1.6 to 1.8 times too high for five of nine films with much La or Zr, and only 0.4 to 0.6 of the four highest measured constants, those of Nb₂O₅, SrTa₂O₆, LaLuO₃ and a bismuth borate.", "electronic_dielectric_constant": 3.46, "static_dielectric_constant": 12.8, "mean_born_charges_e": {"Al": 2.91, "Hf": 4.69, "O": -2.13}}, "run_times": ["r²SCAN+rVV10 relaxation, perturbation theory with a field and Allen–Feldman sums in our DFT code (97 atoms): 500 s on 16 vCPUs (AMD EPYC)."]}